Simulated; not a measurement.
{"formula": "Mn2O3(OH)", "space_group": "Pmc2_1", "property": "orbital make-up of the electronic states", "method": {"name": "r²SCAN+U (U = 1.7 eV on Mn), with Löwdin's projections of the states", "program": "our DFT code", "known_error": "In our tests on eleven compounds of Cr to Ni, VASP's U, which acts on other orbitals than our DFT code's, gave the d states 1 to 9 points more of the valence edge, in one made the lowest empty state another band's, and moved the d states' centre up by up to 0.4 eV and the anion's p down by up to 0.6 in the five where those were compared, while another choice of orbitals often changes a share by 10 to 60% of itself."}, "notes": ["Our DFT code projects the states on free atoms' orbitals, made orthogonal by Löwdin's method, and our own script averages over energy, so counts and shares are approximate.", "A shell's centre is the mean energy of the middle 80% of its filled states, over all its element's atoms, and its marks are the means around their 10% and 90% points. Its count includes its share of the bonds, so a formally empty shell has one too.", "What a shell has below the lowest energy that is counted, as in the 2s bands of N, O and F, is left out, so its count can be short.", "Energies are from the valence-band top, and states are counted down to −12 eV. A shell may have gaps between its marks, so its centre is a mean and needn't be a level. Weight in a distant band can pull a mark far out, and the centre too.", "The U lowers the filled states of the shell that it acts on and raises the empty ones, so these figures depend on its size.", "The shares of the highest filled and the lowest empty state are means over any states that are degenerate with them. Those within 0.3 eV can differ, since a flatter band nearby can outweigh that state.", "The rest of the states lies in shells that aren't named, such as most elements' outer s, or in no orbital, as between the atoms. Most metals' empty p shells aren't projected on, so their neighbours' counts and shares take in part of that weight.", "The remaining notes are on the crystal's structure and ground state.", "In our tests on oxides, the gap in r²SCAN with a U missed measured ones by 0.5 eV on average, and was about as often too wide as too narrow.", "r²SCAN+U can choose the wrong magnetic order, or give one to a crystal that really has none."], "caution": "The crystal's structure or ground state is in some doubt; see the notes after the results.", "structure": {"cell": {"a": 2.87, "b": 4.472, "c": 10.158}, "sites": [["Mn", "2a", 0, 0.2365, 0], ["Mn", "2b", 0.5, 0.2178, 0.2713], ["O", "2a", 0, 0.0245, 0.697], ["O", "2a", 0, 0.4534, 0.3276], ["O", "2b", 0.5, 0.0219, 0.9205], ["O", "2b", 0.5, 0.4085, 0.1018], ["H", "2a", 0, 0.2357, 0.7276]], "relaxed_in": "r²SCAN+U (U = 1.7 eV on Mn)", "starting_structure": "a calculated one from the Alexandria database"}, "values": {"filled_shells": {"Mn 3d": {"electrons_per_atom": 4.8, "centre_eV": -3.89, "lower_mark_eV": -6.2, "upper_mark_eV": -1.2}, "O 2p": {"electrons_per_atom": 5.0, "centre_eV": -3.56, "lower_mark_eV": -6.5, "upper_mark_eV": -1.2}, "H 1s": {"electrons_per_atom": 0.3, "centre_eV": -7.26, "lower_mark_eV": -8.3, "upper_mark_eV": -3.3}}, "shares_within_0.3_eV_of_the_valence_band_top_percent": {"O 2p": 52, "Mn 3d": 43, "the rest": 5}, "shares_within_0.3_eV_of_the_conduction_band_bottom_percent": {"Mn 3d": 60, "O 2p": 32, "the rest": 8}, "shares_of_the_highest_filled_state_percent": {"O 2p": 57, "Mn 3d": 38, "the rest": 5}, "shares_of_the_lowest_empty_state_percent": {"Mn 3d": 62, "O 2p": 29, "the rest": 9}}, "ground_state": {"method": "r²SCAN+U", "program": "our DFT code", "energy_above_hull_meV_per_atom": 6, "magnetic_order": "antiferromagnetic"}, "notes_on_the_results": {"notes": ["The remaining notes are on the crystal's structure and ground state.", "The electrons with a U may settle in several states, and this is the lowest that a search found in this cell."]}, "run_times": {"this_property": ["Our DFT code, r²SCAN+U single point with density of states (14 atoms, 162 k-points, 1,482-point k-mesh for the density of states, spin-polarised): 2.8 min on 16 vCPUs (Intel Xeon)."]}}